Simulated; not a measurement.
{"formula": "YWN3", "space_group": "P2_1/m", "property": "infrared spectrum", "method": {"name": "r²SCAN, from the harmonic vibrations at Γ and the Born charges", "program": "dft", "known_error": "In our tests of r²SCAN on 200 measured infrared and Raman lines of 41 crystals, half of the frequencies were within 1.6% and nine in ten within 7%, soft ones worst, but no intensity was compared with a measurement."}, "notes": ["By symmetry, the optical modes are 10Ag + 5Bg, seen in Raman spectra alone; and 4Au + 8Bu, seen in infrared spectra alone.", "Only a few kinds of bond are examined in naming a mode's motion, so it may also stretch others.", "The lines are at their harmonic, transverse frequencies. Stability away from Γ wasn't calculated. Intensities are areas, averaged over directions and for a mole of the formula as it's written. A relative one has the largest as 100, and is null where symmetry forbids the line. Brackets give the direction of the field that is absorbed. Only the main shares of the kinetic energy are given.", "The values leave out spin–orbit coupling.", "The remaining notes are on the crystal's structure and ground state.", "The gap in r²SCAN is typically 20 to 30% too narrow, by our tests."], "caution": "Some of these results are doubtful; see the notes after them.", "values": {"infrared_active_lines": 12, "strongest_line_cm-1": 582, "its_intensity_km_per_mol": 2609, "total_intensity_km_per_mol": 10284, "highest_polar_longitudinal_frequency_cm-1": 964, "lines": [{"frequency_cm-1": 80, "symmetry": "Bg", "relative_intensity": null, "raman_active": true, "kinetic_energy": "W 94%"}, {"frequency_cm-1": 89, "symmetry": "Ag", "relative_intensity": null, "raman_active": true, "kinetic_energy": "W 80%"}, {"frequency_cm-1": 100, "symmetry": "Bu (⊥ b)", "relative_intensity": 5, "raman_active": false, "kinetic_energy": "Y 46%, N 36%, W 18%"}, {"frequency_cm-1": 125, "symmetry": "Au (∥ b)", "relative_intensity": 0, "raman_active": false, "kinetic_energy": "Y 61%, W 34%"}, {"frequency_cm-1": 162, "symmetry": "Ag", "relative_intensity": null, "raman_active": true, "kinetic_energy": "Y 53%, W 43%"}, {"frequency_cm-1": 163, "symmetry": "Bg", "relative_intensity": null, "raman_active": true, "kinetic_energy": "Y 95%"}, {"frequency_cm-1": 177, "symmetry": "Ag", "relative_intensity": null, "raman_active": true, "kinetic_energy": "Y 70%, N 16%"}, {"frequency_cm-1": 222, "symmetry": "Ag", "relative_intensity": null, "raman_active": true, "kinetic_energy": "Y 65%, W 30%"}, {"frequency_cm-1": 224, "symmetry": "Bu (⊥ b)", "relative_intensity": 6, "raman_active": false, "kinetic_energy": "Y 62%, W 20%, N 18%"}, {"frequency_cm-1": 242, "symmetry": "Bu (⊥ b)", "relative_intensity": 10, "raman_active": false, "kinetic_energy": "N 58%, Y 33%"}, {"frequency_cm-1": 301, "symmetry": "Ag", "relative_intensity": null, "raman_active": true, "kinetic_energy": "N 86%"}, {"frequency_cm-1": 339, "symmetry": "Au (∥ b)", "relative_intensity": 16, "raman_active": false, "kinetic_energy": "N 100%"}, {"frequency_cm-1": 370, "symmetry": "Ag", "relative_intensity": null, "raman_active": true, "kinetic_energy": "N 92%"}, {"frequency_cm-1": 378, "symmetry": "Bu (⊥ b)", "relative_intensity": 20, "raman_active": false, "kinetic_energy": "N 87%"}, {"frequency_cm-1": 402, "symmetry": "Bg", "relative_intensity": null, "raman_active": true, "kinetic_energy": "N 98%"}, {"frequency_cm-1": 408, "symmetry": "Au (∥ b)", "relative_intensity": 59, "raman_active": false, "kinetic_energy": "N 87%"}, {"frequency_cm-1": 439, "symmetry": "Bg", "relative_intensity": null, "raman_active": true, "kinetic_energy": "N 98%"}, {"frequency_cm-1": 464, "symmetry": "Bu (⊥ b)", "relative_intensity": 49, "raman_active": false, "kinetic_energy": "N 89%"}, {"frequency_cm-1": 510, "symmetry": "Ag", "relative_intensity": null, "raman_active": true, "kinetic_energy": "N 94%"}, {"frequency_cm-1": 578, "symmetry": "Bu (⊥ b)", "relative_intensity": 19, "raman_active": false, "kinetic_energy": "N 96%", "motion": "stretches W–N"}, {"frequency_cm-1": 580, "symmetry": "Ag", "relative_intensity": null, "raman_active": true, "kinetic_energy": "N 100%", "motion": "stretches W–N"}, {"frequency_cm-1": 582, "symmetry": "Au (∥ b)", "relative_intensity": 100, "raman_active": false, "kinetic_energy": "N 96%", "motion": "stretches W–N"}, {"frequency_cm-1": 713, "symmetry": "Bu (⊥ b)", "relative_intensity": 82, "raman_active": false, "kinetic_energy": "N 91%", "motion": "stretches W–N"}, {"frequency_cm-1": 759, "symmetry": "Ag", "relative_intensity": null, "raman_active": true, "kinetic_energy": "N 92%", "motion": "stretches W–N"}, {"frequency_cm-1": 803, "symmetry": "Bg", "relative_intensity": null, "raman_active": true, "kinetic_energy": "N 99%", "motion": "stretches W–N"}, {"frequency_cm-1": 909, "symmetry": "Bu (⊥ b)", "relative_intensity": 29, "raman_active": false, "kinetic_energy": "N 99%", "motion": "stretches W–N"}, {"frequency_cm-1": 962, "symmetry": "Ag", "relative_intensity": null, "raman_active": true, "kinetic_energy": "N 97%", "motion": "stretches W–N"}]}, "structure": {"cell": {"a": 5.714, "b": 3.633, "c": 7.924, "beta": 108.28}, "sites": [["Y", "2e", 0.2015, 0.25, 0.3998], ["W", "2e", 0.3847, 0.25, 0.8197], ["N", "2e", 0.0728, 0.25, 0.6539], ["N", "2e", 0.5612, 0.25, 0.6637], ["N", "2e", 0.6324, 0.25, 0.0904]], "relaxed_in": "r²SCAN", "starting_structure": "a calculated one from the Materials Project"}, "ground_state": {"method": "r²SCAN", "program": "dft", "energy_above_hull_meV_per_atom": 36, "magnetic_order": "none"}, "notes_on_the_results": {"notes": ["The second strongest line, at 713 cm⁻¹, is 82% as strong as the strongest, so a small error could make them change places.", "The Born charges, as means over directions and each element's atoms, are 3.91 for Y, 5.89 for W and −3.27 for N. A line's dipole needn't follow from the mean Born charges, since their principal values run from 3.42 to 7.74 for W and from −6.98 to −0.50 for N.", "The remaining notes are on the crystal's structure and ground state.", "The crystal lies 36 meV per atom above another structure of this formula, one from our own calculations in space group Pnma."]}, "run_times": {"this_property": ["r²SCAN DFPT Γ-point phonons, permittivity and Born charges with their ground state (10 atoms, 96 k-points, further k-points of its own for the field's response): 36 s on 16 vCPUs (AMD EPYC)."]}}